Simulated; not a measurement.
{"formula": "Sc4Ta2Ga3N3", "space_group": "C2/c", "property": "Bader charges", "method": {"name": "r²SCAN, with Bader's analysis of the density", "program": "our DFT code", "known_error": "In our tests on over 100 crystals, our DFT code's and VASP's mean charges of an element differed by 0.01 e in the median, and by about 0.3 e at most, in perchlorates, where our DFT code's match a calculation with all the electrons."}, "notes": ["A Bader charge is not an oxidation state: in a salt it's usually smaller, and in an alloy it also counts how the atoms share the space.", "Our own script averages the atoms' charges, and gives any maximum of the density on a bond between two like atoms of a non-metal or metalloid to those atoms.", "Electrons between the atoms, as in an electride, count as an atom's unless the density has a maximum there.", "The values leave out spin–orbit coupling."], "structure": {"cell": {"a": 9.58, "b": 5.553, "c": 13.853, "beta": 103.28}, "sites": [["Sc", "8f", 0.114, 0.077, 0.0929], ["Sc", "8f", 0.2164, 0.0872, 0.407], ["Ta", "8f", 0.0588, 0.4154, 0.9214], ["Ga", "4e", 0, 0.8696, 0.25], ["Ga", "8f", 0.1432, 0.439, 0.249], ["N", "4c", 0.25, 0.25, 0], ["N", "8f", 0.0835, 0.2489, 0.4998]], "relaxed_in": "r²SCAN", "starting_structure": "a calculated one from the Open Quantum Materials Database"}, "values": {"mean_charges_e": {"Sc": 1.59, "Ta": 1.26, "Ga": -1.05, "N": -1.91}, "mean_basin_volumes_Å3": {"Sc": 10.3, "Ta": 15.3, "Ga": 23.4, "N": 12.4}}, "ground_state": {"method": "r²SCAN", "program": "our DFT code", "energy_above_hull_meV_per_atom": 114, "magnetic_order": "none"}, "run_times": {"this_property": ["Our DFT code, r²SCAN single point with Bader charges (24 atoms, 300 k-points): 58 s on 16 vCPUs (Intel Xeon)."]}}